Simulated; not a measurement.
{"formula": "CaMg6ZnO8", "space_group": "P4/mmm", "property": "orbital make-up of the electronic states", "method": {"name": "r²SCAN, with Löwdin's projections of the states", "program": "our DFT code", "known_error": "In our tests on 61 crystals, our DFT code and VASP agreed within 0.05 eV on a centre and 1 point on a share nine times in ten, but another choice of orbitals often changes a share by 10 to 60% of itself, and typically moves a centre by 0.1 eV, or by 0.3 for an early metal's d and 0.7 for a metal's p."}, "notes": ["Our DFT code projects the states on free atoms' orbitals, made orthogonal by Löwdin's method, and our own script averages over energy, so counts and shares are approximate.", "A shell's centre is the mean energy of the middle 80% of its filled states, over all its element's atoms, and its marks are the means around their 10% and 90% points. Its count includes its share of the bonds, so a formally empty shell has one too.", "What a shell has below the lowest energy that is counted, as in the 2s bands of N, O and F, is left out, so its count can be short.", "In our tests against measurement (in arXiv:1505.05245 and arXiv:2007.11150), r²SCAN put the d states of Zn and Cd 1.6 to 3.2 eV too high.", "Energies are from the valence-band top, and states are counted down to −12 eV, or −17 for Zn 3d. A shell may have gaps between its marks, so its centre is a mean and needn't be a level. Weight in a distant band can pull a mark far out, and the centre too.", "The shares of the highest filled and the lowest empty state are means over any states that are degenerate with them. Those within 0.3 eV can differ, since a flatter band nearby can outweigh that state.", "The empty d shell of Ca is projected on for the shares, and not for the counts.", "The d shell of Ca is wide enough to take in part of the neighbours' states, so its weight in the filled states can be too high.", "The remaining notes are on the crystal's structure and ground state.", "The gap in r²SCAN is typically 20 to 30% too narrow, by our tests."], "caution": "Some of these results are doubtful; see the notes after them.", "values": {"filled_shells": {"Zn 3d": {"electrons_per_atom": 9.9, "centre_eV": -4.64, "lower_mark_eV": -5.5, "upper_mark_eV": -2.3}, "O 2p": {"electrons_per_atom": 5.5, "centre_eV": -2.67, "lower_mark_eV": -4.8, "upper_mark_eV": -1.3}}, "shares_within_0.3_eV_of_the_valence_band_top_percent": {"O 2p": 76, "Zn 3d": 21, "Ca 3d": 1, "the rest": 3}, "shares_within_0.3_eV_of_the_conduction_band_bottom_percent": {"O 2p": 5, "Ca 3d": 1, "the rest": 93}, "shares_of_the_highest_filled_state_percent": {"O 2p": 78, "Zn 3d": 21, "the rest": 1}, "shares_of_the_lowest_empty_state_percent": {"O 2p": 2, "Ca 3d": 1, "the rest": 96}}, "structure": {"cell": {"a": 4.339, "c": 8.529}, "sites": [["Ca", "1a", 0, 0, 0], ["Mg", "1c", 0.5, 0.5, 0], ["Mg", "1d", 0.5, 0.5, 0.5], ["Mg", "4i", 0, 0.5, 0.2573], ["Zn", "1b", 0, 0, 0.5], ["O", "2e", 0, 0.5, 0.5], ["O", "2f", 0, 0.5, 0], ["O", "2g", 0, 0, 0.2635], ["O", "2h", 0.5, 0.5, 0.251]], "relaxed_in": "r²SCAN", "starting_structure": "a calculated one from the Alexandria database"}, "ground_state": {"method": "r²SCAN", "program": "our DFT code", "energy_above_hull_meV_per_atom": 88, "magnetic_order": "none"}, "notes_on_the_results": {"notes": ["The rest of the states lies in shells that aren't named, such as most elements' outer s, or in no orbital, as between the atoms. At the conduction-band bottom it is so large that the named shells are a poor description. Most metals' empty p shells aren't projected on, so their neighbours' counts and shares take in part of that weight."]}, "run_times": {"this_property": ["Our DFT code, r²SCAN single point with density of states, 2 runs (16 atoms, 108 k-points, 1,183-point k-mesh for the density of states): 8 to 10 s each on 16 vCPUs (AMD EPYC).", "Of these, the runs added for the analysis of the shells (methods run: r²SCAN) used 2.7 vCPU-minutes.", "Of these, the runs added for the analysis of the band edges (methods run: r²SCAN) used 2.1 vCPU-minutes.", "A calculation may also rest on runs that weren't added for it."]}}